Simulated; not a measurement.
{"formula": "ZrNb5Mo6", "space_group": "Immm", "property": "optical response and colour of a metal", "method": {"name": "r²SCAN", "program": "dft", "known_error": "In our tests on 21 metals, its reflectance near 633 nm missed the measured one by 4 percentage points in the median, but by 19 to 28 in copper, TiN and AuAl₂, and in an earlier test by 38 in VN."}, "notes": ["The spectrum is that of independent particles, without local fields or spin–orbit coupling. The free electrons' damping isn't calculated, but taken as 0.1 eV. The transitions between bands are smeared by 0.1 eV, and their lifetimes, which would smooth peaks and dips, are left out.", "A reflectance is a flat surface's at normal incidence, and the colour is that of its mirror reflection in daylight. They and ε are means over polarisations. The film is free-standing and has that mean ε, and the sunlight is AM1.5G. The sphere is far smaller than the wavelength, and a value for a range is a mean over photon energy.", "The lowest plasmon is taken as the first energy at which ε₁ rises through zero with an ε₂ under 2, or under 5 if that zero is sharp. The strongest peak of energy loss can lie far higher. Over 8 eV ε₁ often grazes zero, so the plasmon can be many eV wide, and another zero could have counted. Its energy hasn't been tested against measurement."], "values": {"unscreened_plasma_energy_of_free_electrons_eV": 7.5, "least_unscreened_plasma_energy_over_polarisations_eV": 6.93, "polarisation_of_plasmon_and_onset": "along b", "lowest_plasmon_eV": 10.86, "interband_onset_eV": null, "reflectance_percent": {"450 nm": 56, "550 nm": 54, "633 nm": 57, "650 nm": 58}, "permittivity_at_633_nm": {"ε1": -3.2, "ε2": 20}, "interband_ε2": {"0.5 eV": 69, "0.75 eV": 40, "1 eV": 31, "1.25 eV": 29, "1.5 eV": 19, "2 eV": 20, "3 eV": 20, "5 eV": 19}, "plasmonic_quality_−ε1/ε2_at_633_nm": 0.16, "colour_CIELAB": {"L*": 79, "a*": 3, "b*": -1, "C*": 3}, "sunlight_absorbed_by_an_opaque_piece_percent": 31, "daylight_through_a_10_nm_film_percent": 21, "width_of_hyperbolic_range_eV": 0.0, "absorption_of_a_small_sphere_in_water_um2_per_um3": {"400 to 700 nm": 12, "700 to 1350 nm": 3.8}, "mean_interband_ε2_from_800_to_2500_nm": 35}, "structure": {"cell": {"a": 4.578, "b": 6.475, "c": 13.721}, "sites": [["Zr", "2a", 0, 0, 0], ["Nb", "2d", 0.5, 0, 0.5], ["Nb", "4i", 0, 0, 0.3332], ["Nb", "4j", 0.5, 0, 0.1674], ["Mo", "4h", 0, 0.2443, 0.5], ["Mo", "8l", 0, 0.2529, 0.169]], "relaxed_in": "r²SCAN", "starting_structure": "a calculated one from the Alexandria database"}, "ground_state": {"method": "r²SCAN", "program": "dft", "energy_above_hull_meV_per_atom": 43, "magnetic_order": "none"}, "notes_on_the_results": {"notes": ["The free electrons' plasma energy is 7.50 eV (6.9 along a, 8.0 along b and 7.6 along c). The plasmon is given for light polarised along b, where the crystal conducts best. That polarisation's ε₁ first rises through zero at 2.30 eV, but with an ε₂ of 20 that is too damped to count as a plasmon. The lowest zero that is sharp, or has little loss, is the plasmon at 10.86 eV.", "Up to 8 eV, the mean ε₂ of the transitions between bands has local peaks of 23 at 2.7 eV and 24 at 4.0 eV. For light polarised along b, the ε₂ of the transitions between bands is already over 1 at 0.3 eV, the lowest energy that is looked at, so no onset is given. A clear window, in which it stays under 1 just above the plasmon, is looked for only where the plasmon lies under 5 eV.", "The absorption of a small sphere of it in water has no strong, clear peak between 0.5 and 5 eV, but rises to 28 μm² per μm³ by 5 eV. The sphere's plasmon needs ε₁ near −3.5 and a small ε₂.", "From 2.69 eV to 2.82 eV, ε₁ is negative for one polarisation and positive for another. But to count as hyperbolic it has to be larger in size than ε₂ in both, and no such range is 0.05 eV wide. Within that stretch it comes nearest at 2.73 eV, where ε is 0.46 + 22i along a, −0.53 + 23i along b and 0.01 + 23i along c."]}, "run_times": {"this_property": ["r²SCAN single point with independent-particle optics (12 atoms, 320 k-points, 160-point k-mesh for the optics, 205 bands, k·p interpolation between the k-points): 3.4 min on 4 vCPUs (AMD EPYC)."]}}